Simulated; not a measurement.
{"formula": "YbTe", "space_group": "Fm-3m", "property": "the elastic constants, and the bulk, shear and Young's moduli", "method": {"name": "small strains, starting from the crystal as relaxed in r²SCAN", "program": "our DFT code", "run_in": "r²SCAN", "as_run": ["Our DFT code strained the relaxed crystal, in r²SCAN."], "in_general": "The cell is strained slightly along each independent direction, its atoms are relaxed, and the elastic constants are read from the stresses, in the ground state's own method and magnetic order. The moduli are Hill's means for a dense polycrystal at 0 K. They say how a perfect crystal gives at first, and nothing of when it yields or breaks. Our DFT code, VASP or ABINIT gives the forces and stresses, and our own scripts fit the constants to them. Outside our DFT code they also relax the atoms, and they correct VASP's stress for its cutoff."}, "notes": ["Our DFT code strained the relaxed crystal, in r²SCAN."], "structure": {"cell": {"a": 6.275}, "sites": [["Yb", "4a", 0, 0, 0], ["Te", "4b", 0.5, 0.5, 0.5]], "relaxed_in": "r²SCAN", "starting_structure": "a measured one from the Crystallography Open Database"}, "values": {"bulk_modulus_in_GPa": 42, "shear_modulus_in_GPa": 31, "Young's_modulus_in_GPa": 75}, "notes_on_the_results": {"notes": ["Elastic constants in GPa (atoms relaxed under strains of about 2%): C₁₁ = 110, C₁₂ = 7.9, C₄₄ = 22.1.", "A polycrystal, by Hill's mean: bulk modulus 42.0 GPa, shear modulus 31.2 GPa, Young's modulus 75.0 GPa, Poisson's ratio 0.20."]}, "run_times": {"this_calculation": ["Our DFT code, r²SCAN relaxation in a fixed cell for the elastic constants, 2 runs (2 atoms, 19×19×19 k-mesh, 1 step): 15 to 67 s each on 16 vCPUs (Intel Xeon)."]}}